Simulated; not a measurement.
{"material": "amorphous Ti₇₆La₂₄ oxide", "family": "optical oxide films and glasses", "design": {"base": "Ti", "second": "La", "second_percent": 24, "third": null, "third_percent": 0, "fourth": null, "fourth_percent": 0}, "nominal_atomic_percent": {"La": 8.33, "O": 65.28, "Ti": 26.39}, "method": "One cell of this glass, which learned potentials quenched from the melt and DFT then relaxed. One cell's values scatter about the glass's. Springs kept the hot anions from pairing. So fast a quench leaves more disorder than a real glass has, and the composition may really crystallise or unmix. VASP then calculated the cells in r²SCAN+rVV10 at one k-point, without spin. A cell counts as relaxed if no force is over 0.15 eV/Å. A learned potential proposes how the ions follow a strain or a field, and directions in which it slides are pinned. That can leave one cell's modulus a fifth too high. The moduli are Voigt's averages, an upper bound. Neighbours are counted within 1.32 times the cation's usual distance to its three nearest anions, and their means are over the cations. The mean bond length averages each kind of bond's median. The formation energy is from the elements' crystals and molecules, whose runs had their own cutoff and k-meshes, with no correction. The electrons' responses are plain r²SCAN's. The spectrum is of independent electrons on a finer mesh, with the empty bands raised by HSE06's shift. Tauc's line is fitted where α is 30,000 to 200,000 per cm, and no gap is given where it ends well below the cells' lowest transitions. The index is at 633 nm, from ε∞ in a finite field, with that spectrum's dispersion.", "check_against_measurements": {"summary": "Against measurements on dense films and bulk glasses of oxides and oxynitrides, this method's mean error, and its root-mean-square error in a change, were: density 1% low and 5% (45 cases); Young's modulus 18% low and 21% (29 cases); index 1% high and 3% (34 cases); dielectric constant κ 3% low and 37% (76 cases); Tauc gap 13% low and 23% (31 cases, and 1 with no value). Over amorphous materials of all sorts, they were 1% high and 2% for 50 bond lengths, and 1% high and 13% for 53 coordination numbers. No formation energy or thermal conductivity was compared.", "properties": {"density": {"bar": "met", "least_change_taken_as_resolved": "12%"}, "Young's modulus": {"bar": "missed, with an error in a change of 21% (23% among films), against a bar of 11% and 64% for predicting no change", "least_change_taken_as_resolved": "26%"}, "refractive index": {"bar": "missed, with an error in a change of 4.1% among films, against a bar of 3.5% and 19% for predicting no change", "least_change_taken_as_resolved": "7%"}, "dielectric constant κ": {"bar": "missed, with an error in a change of 37% (45% among films), against a bar of 15% and 90% for predicting no change", "least_change_taken_as_resolved": "57%"}, "Tauc gap": {"bar": "missed, with an error in a change of 23%, against a bar of 9% and 39% for predicting no change", "least_change_taken_as_resolved": "26%"}, "mean bond length": {"bar": "missed, with an error in a change of 2.7% among films, against a bar of 2% and 22% for predicting no change", "least_change_taken_as_resolved": "4%"}, "mean coordination number": {"bar": "missed, with an error in a change of 13% (15% among films), against a bar of 10% and 69% for predicting no change", "least_change_taken_as_resolved": "17%"}}}, "atoms_in_the_cell": {"La": 8, "O": 64, "Ti": 26}, "density_g_per_cm3": 4.509, "mean_coordination": 5.882, "mean_bond_length_angstrom": 2.123, "formation_energy_ev_per_atom": -3.435, "static_dielectric_constant": 27.767, "refractive_index": 2.245, "tauc_gap_ev": 4.252, "electronic_dielectric_constant": 4.787, "hse06_gap_between_levels_at_gamma_ev": 4.3, "failures": ["It gave no elastic constants. They came out unstable, which this method's noise can cause."], "structure_from_the_learned_potential": {"cubic_cell_side_angstrom": 10.769, "positions_angstrom": {"La": [[1.218, 6.887, 0.024], [7.762, 6.608, 0.628], [1.952, 2.97, 5.632], [5.937, 8.064, 7.482], [3.908, 3.844, 2.186], [2.239, 6.922, 7.151], [8.38, 5.159, 5.131], [3.874, 7.918, 2.797]], "O": [[8.711, 1.287, 3.613], [3.984, 0.668, 9.398], [6.813, 0.646, 10.413], [1.445, 5.152, 8.93], [8.386, 9.962, 5.317], [10.338, 0.044, 7.554], [5.59, 9.065, 4.184], [10.114, 7.994, 0.872], [10.43, 6.351, 4.408], [6.058, 3.293, 9.417], [9.594, 0.161, 10.548], [2.982, 8.715, 0.378], [5.034, 10.222, 6.716], [6.863, 3.283, 3.695], [4.497, 7.006, 6.064], [0.402, 9.822, 4.192], [7.934, 9.036, 0.094], [7.805, 2.783, 6.107], [7.603, 4.95, 7.8], [5.855, 1.002, 4.31], [5.963, 6.515, 9.764], [10.641, 8.48, 6.247], [4.608, 4.894, 8.164], [5.755, 8.008, 1.295], [5.99, 4.629, 5.821], [2.74, 5.048, 5.985], [2.474, 10.165, 7.491], [8.824, 4.352, 10.252], [4.608, 10.439, 1.329], [3.153, 10.061, 3.637], [0.596, 2.556, 10.145], [10.275, 3.805, 4.241], [9.764, 6.181, 7.057], [5.544, 9.21, 9.751], [8.501, 8.302, 2.818], [5.914, 4.462, 0.794], [5.251, 2.266, 7.0], [2.235, 7.728, 4.921], [4.194, 3.344, 4.527], [0.118, 10.437, 1.847], [4.524, 5.804, 3.447], [7.3, 10.511, 2.176], [3.387, 3.649, 10.473], [0.61, 8.25, 8.742], [10.039, 3.464, 7.617], [8.028, 2.522, 1.3], [3.737, 6.135, 0.384], [1.437, 10.688, 10.027], [3.36, 1.007, 5.667], [3.751, 7.635, 8.683], [8.154, 1.197, 8.285], [1.368, 1.607, 3.756], [2.259, 0.915, 1.327], [10.361, 1.411, 5.566], [9.359, 6.685, 9.436], [7.43, 7.364, 5.348], [8.266, 8.966, 8.184], [1.897, 4.418, 3.355], [2.516, 2.387, 7.881], [9.006, 5.043, 2.218], [10.523, 2.318, 1.796], [1.274, 7.094, 2.593], [5.521, 2.03, 1.642], [0.469, 4.91, 1.081]], "Ti": [[1.986, 3.466, 9.315], [6.543, 2.523, 0.272], [4.382, 5.419, 5.222], [7.44, 8.769, 4.247], [10.112, 10.193, 5.719], [5.85, 2.765, 5.088], [1.012, 10.06, 8.388], [5.979, 3.865, 7.703], [4.529, 7.773, 10.302], [9.285, 9.407, 1.417], [4.576, 10.572, 4.945], [9.234, 4.966, 8.48], [4.869, 4.945, 10.106], [0.65, 7.887, 4.276], [9.613, 3.848, 1.025], [3.287, 10.611, 0.104], [8.164, 10.586, 9.432], [7.12, 1.54, 2.818], [1.643, 0.059, 2.982], [10.267, 2.126, 3.689], [0.456, 5.318, 2.966], [6.231, 9.8, 0.785], [3.9, 0.894, 7.561], [9.682, 7.789, 7.963], [9.153, 2.018, 6.983], [0.397, 1.059, 0.427]]}}, "structure_relaxed_by_dft": {"cubic_cell_side_angstrom": 10.757, "positions_angstrom": {"La": [[1.214, 6.882, 0.005], [7.753, 6.609, 0.634], [1.92, 2.969, 5.635], [5.913, 8.073, 7.485], [3.929, 3.833, 2.191], [2.224, 6.924, 7.127], [8.388, 5.134, 5.131], [3.866, 7.895, 2.798]], "O": [[8.698, 1.299, 3.615], [3.981, 0.678, 9.384], [6.819, 0.645, 10.407], [1.441, 5.154, 8.914], [8.38, 9.954, 5.299], [10.307, 0.04, 7.545], [5.592, 9.05, 4.199], [10.105, 8.003, 0.869], [10.427, 6.347, 4.397], [6.083, 3.301, 9.412], [9.59, 0.187, 10.509], [2.977, 8.702, 0.409], [5.017, 10.209, 6.719], [6.839, 3.287, 3.678], [4.491, 6.98, 6.074], [0.411, 9.809, 4.18], [7.924, 9.035, 0.087], [7.789, 2.768, 6.08], [7.606, 4.94, 7.782], [5.846, 0.998, 4.303], [5.945, 6.512, 9.746], [10.64, 8.465, 6.235], [4.583, 4.867, 8.177], [5.748, 8.003, 1.296], [5.981, 4.617, 5.826], [2.713, 5.042, 5.971], [2.446, 10.174, 7.46], [8.785, 4.343, 10.247], [4.606, 10.442, 1.337], [3.153, 10.049, 3.635], [0.622, 2.564, 10.133], [10.295, 3.794, 4.239], [9.772, 6.155, 7.046], [5.518, 9.213, 9.756], [8.479, 8.278, 2.809], [5.934, 4.463, 0.802], [5.252, 2.259, 7.005], [2.245, 7.728, 4.896], [4.184, 3.337, 4.539], [0.086, 10.465, 1.857], [4.517, 5.795, 3.455], [7.307, 10.502, 2.167], [3.393, 3.64, 10.474], [0.606, 8.231, 8.724], [10.022, 3.447, 7.595], [8.034, 2.498, 1.311], [3.738, 6.127, 0.407], [1.437, 10.664, 10.017], [3.367, 1.019, 5.653], [3.715, 7.633, 8.694], [8.12, 1.191, 8.252], [1.386, 1.606, 3.741], [2.251, 0.912, 1.316], [10.359, 1.399, 5.551], [9.361, 6.665, 9.427], [7.442, 7.343, 5.358], [8.244, 8.937, 8.176], [1.913, 4.421, 3.337], [2.516, 2.385, 7.872], [8.956, 5.035, 2.234], [10.527, 2.341, 1.79], [1.285, 7.093, 2.572], [5.518, 2.026, 1.629], [0.433, 4.926, 1.081]], "Ti": [[2.004, 3.474, 9.303], [6.552, 2.532, 0.275], [4.364, 5.393, 5.225], [7.437, 8.745, 4.254], [10.11, 10.173, 5.707], [5.845, 2.753, 5.084], [0.995, 10.046, 8.381], [5.972, 3.858, 7.696], [4.507, 7.763, 10.303], [9.264, 9.407, 1.418], [4.566, 10.552, 4.937], [9.233, 4.949, 8.474], [4.873, 4.941, 10.103], [0.657, 7.879, 4.243], [9.572, 3.848, 1.038], [3.296, 10.596, 0.101], [8.153, 10.576, 9.41], [7.113, 1.534, 2.816], [1.647, 0.058, 2.967], [10.268, 2.117, 3.669], [0.469, 5.313, 2.954], [6.223, 9.793, 0.784], [3.888, 0.9, 7.548], [9.666, 7.766, 7.944], [9.135, 1.997, 6.961], [0.402, 1.063, 0.413]]}}, "run_times": ["melt and quench on the learned potential PET-MAD-S 1.6 (with VASP's single points, to correct its pressure), 6 runs (98 atoms): 7,545 to 11,417 s each on 4 vCPUs (AMD EPYC).", "r²SCAN+rVV10 relaxation in VASP, 6 runs (98 atoms): 342 to 1,511 s each on 16 vCPUs (AMD EPYC, Intel Xeon).", "r²SCAN response to a field in VASP, 4 runs (98 atoms): 1,563 to 3,011 s each on 16 vCPUs (AMD EPYC, Intel Xeon).", "r²SCAN+rVV10 force constants in VASP, 4 runs (98 atoms): 819 to 1,510 s each on 16 vCPUs (AMD EPYC, Intel Xeon).", "r²SCAN+rVV10 elastic constants in VASP, 5 runs (98 atoms): 1,342 to 3,623 s each on 16 vCPUs (AMD EPYC, Intel Xeon).", "HSE06 levels in VASP, 4 runs (98 atoms): 226 to 562 s each on 16 vCPUs (AMD EPYC, Intel Xeon).", "r²SCAN optical spectrum in VASP, 4 runs (98 atoms): 902 to 1,670 s each on 16 vCPUs (AMD EPYC).", "r²SCAN+rVV10 elastic constants in VASP, with no result: 3,242 s on 16 vCPUs (AMD EPYC)."]}